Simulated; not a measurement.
{"formula": "HfMoCr", "space_group": "Imma", "property": "magnetic moments under pressure", "method": {"name": "r²SCAN, from cells of slightly less and more volume with the shape and atoms relaxed, at 0 K", "program": "dft", "known_error": "In our tests of r²SCAN on three strongly magnetic metals, the net moment's fall with pressure was within 12% of the measured one in two of them, but three times too small in YFe₂, and in 29 crystals whose d ln m/d ln V was 1 or more, another meta-GGA found no magnetic order in half, and typically differed by a factor of two in the rest."}, "notes": ["r²SCAN can give V, Cr or Mn moments that are too large, or that the real metal lacks, and may then make it far too soft. In one test, on ten metals in which a third or more of the atoms were of those elements and had at least 1 μB, three bulk moduli were 24 to 43% below the measured ones, and the rest within 18%.", "The values leave out spin–orbit coupling.", "The remaining notes are on the crystal's structure and ground state.", "r²SCAN puts the magnetic metals Cr, Fe and Co too low in energy beside many of their compounds, so one that has been made can seem unstable, most of all where that element is among its competing phases.", "r²SCAN can give a metal moments that are too large, or that the real one lacks, and can choose the wrong order."], "values": {"log_moment_slope_with_log_volume": 4.44, "hydrostatic_bulk_modulus_GPa": 150}, "structure": {"cell": {"a": 5.165, "b": 5.176, "c": 7.488}, "sites": [["Hf", "4e", 0, 0.25, 0.6247], ["Mo", "4a", 0, 0, 0], ["Cr", "4c", 0.25, 0.25, 0.25]], "relaxed_in": "r²SCAN", "starting_structure": "a calculated one from the Alexandria database"}, "ground_state": {"method": "r²SCAN", "program": "dft", "energy_above_hull_meV_per_atom": 53, "magnetic_order": "antiferromagnetic"}, "notes_on_the_results": {"notes": ["With 2% less and more volume (steps of 0.02 in ln V), and the shape and atoms relaxed, in the same magnetic order, the pressure changes by +3.10 and −2.90 GPa, which is a bulk modulus of 150 GPa. Each 1% of volume changes a by 0.35%, b by 0.15% and c by 0.50%.", "The integral of the spin density's size, which is 0.83 μB per atom, changes by −9.51% when squeezed and by +8.25% when stretched, so d ln m/d ln V is 4.44."]}, "run_times": {"this_property": ["r²SCAN relaxation in a fixed cell, 8 runs (12 atoms, 480 k-points, spin-polarised): from 24 s (1 step) to 60 s (2 steps) on 16 vCPUs (AMD EPYC), summing to 6.4 min."]}}